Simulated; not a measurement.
{"formula": "Mg2SbN", "space_group": "P6_3/mmc", "property": "optical response and colour of a metal", "method": {"name": "r²SCAN", "program": "dft", "known_error": "In our tests on 21 metals, its reflectance near 633 nm missed the measured one by 4 percentage points in the median, but by 19 to 28 in copper, TiN and AuAl₂, and in an earlier test by 38 in VN."}, "notes": ["The spectrum is that of independent particles, without local fields or spin–orbit coupling. The free electrons' damping isn't calculated, but taken as 0.1 eV. The transitions between bands are smeared by 0.1 eV, and their lifetimes, which would smooth peaks and dips, are left out.", "The lowest plasmon is taken as the first energy at which ε₁ rises through zero with an ε₂ under 2, or under 5 if that zero is sharp. The strongest peak of energy loss can lie far higher. Over 8 eV ε₁ often grazes zero, so the plasmon can be many eV wide, and another zero could have counted. Its energy hasn't been tested against measurement."], "values": {"unscreened_plasma_energy_of_free_electrons_eV": 6.47, "least_unscreened_plasma_energy_over_polarisations_eV": 0.11, "polarisation_of_plasmon_and_onset": "across c", "lowest_plasmon_eV": 16.65, "interband_onset_eV": 0.91, "reflectance_percent": {"450 nm": 41, "550 nm": 54, "633 nm": 47, "650 nm": 42}, "permittivity_at_633_nm": {"ε1": 0.56, "ε2": 11}, "dip_in_reflectance": {"wavelength_nm": 680, "reflectance_percent": 36}, "interband_ε2": {"0.5 eV": 0.03, "0.75 eV": 0.39, "1 eV": 0.97, "1.25 eV": 1.0, "1.5 eV": 1.0, "2 eV": 11, "3 eV": 5.3, "5 eV": 8.7}, "colour_CIELAB": {"L*": 78, "a*": -7, "b*": 10, "C*": 12}, "sunlight_absorbed_by_an_opaque_piece_percent": 42, "daylight_through_a_10_nm_film_percent": 41, "width_of_hyperbolic_range_eV": 1.45, "absorption_of_a_small_sphere_in_water_um2_per_um3": {"400 to 700 nm": 22, "700 to 1350 nm": 4.0}, "mean_interband_ε2_from_800_to_2500_nm": 0.75}, "structure": {"cell": {"a": 3.248, "c": 14.603}, "sites": [["Mg", "4f", "1/3", "2/3", 0.5692], ["Sb", "2c", "1/3", "2/3", 0.25], ["N", "2a", 0, 0, 0]], "relaxed_in": "r²SCAN", "starting_structure": "a calculated one, made by putting other elements into a structure from the Materials Project or the Crystallography Open Database and relaxing it with the learned potential PET-OMat"}, "ground_state": {"method": "r²SCAN", "program": "dft", "energy_above_hull_meV_per_atom": 33, "magnetic_order": "none"}, "notes_on_the_results": {"notes": ["A reflectance is a flat surface's at normal incidence, and the colour is that of its mirror reflection in daylight. They and ε are means over polarisations. The film is free-standing, and the sunlight is AM1.5G. The sphere is far smaller than the wavelength, and a value for a range is a mean over photon energy. The dip is the lowest clear local minimum from 390 to 750 nm, and its place is only rough.", "The crystal is so anisotropic that the film is calculated from the whole tensor of ε, and not from its mean. The film's value is the daylight that passes through flat grains which are much wider than the wavelength, averaged over all their orientations, for unpolarised light that falls face on. A single crystal 10 nm thick would pass 28 to 55%, depending on its orientation. A film whose grains are far smaller than its thickness would pass 41%, by Bruggeman's effective medium. We haven't tested either model of the grains against a measured film, and grains of a size between them can give a value outside both.", "The free electrons' plasma energy is 6.47 eV (7.9 across c and 0.1 along c). The plasmon is given for light polarised across c, where the crystal conducts best. That polarisation's ε₁ first rises through zero at 1.86 eV, but with an ε₂ of 11 that is too damped to count as a plasmon. The lowest zero that is sharp, or has little loss, is the plasmon at 16.65 eV.", "Up to 8 eV, the mean ε₂ of the transitions between bands has local peaks of 11 at 2.0 eV and 12 at 4.5 eV. For light polarised across c, the ε₂ of the transitions between bands first reaches 1 at 0.91 eV. A clear window, in which it stays under 1 just above the plasmon, is looked for only where the plasmon lies under 5 eV.", "At 633 nm, by axis, ε is −4.3 + 17i across c and 10 + 0.37i along c. Depending on the polarisation, it reflects 56% across c and 28% along c, a contrast of 29 points by the unrounded values.", "Between 0.5 and 5 eV, a small sphere of it in water absorbs with its most prominent peak at 1.75 eV, where its cross-section for each volume is 27 μm² per μm³ and ε is −4.4 + 4.4i for the polarisation that absorbs most. By 5 eV that cross-section has risen further, to 79. The sphere's plasmon needs ε₁ near −3.5 and a small ε₂.", "From 0.3 eV, the lowest energy that is looked at, to 1.75 eV the crystal is hyperbolic: ε₁ is negative for one polarisation and positive for another, and in both larger in size than ε₂. The loss matters least at 0.94 eV, where ε is −60 + 8.6i across c and 9.2 + 0.48i along c. Its upper end is set by the negative ε₁, and just beyond it ε is −3.9 + 4.6i across c."]}, "run_times": {"this_property": ["r²SCAN single point with independent-particle optics (8 atoms, 507 k-points, 83 bands, k·p interpolation between the k-points): 47 s on 4 vCPUs (AMD EPYC)."]}}